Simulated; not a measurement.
{"formula": "CuRh2S4", "space_group": "Fd-3m", "property": "relaxed structure and ground state", "method": {"name": "RPBE", "program": "dft", "in_general": "The crystal is relaxed with density functional theory in a plane-wave PAW code, using RPBE, a GGA functional, with spin. DFT starts from a learned potential's guess (PET-MAD or PET-OMat) where that lies near the starting structure, and from the starting structure too where the guess goes far. A few collinear magnetic orders are tried wherever a moment survives, and the relaxation keeps the starting symmetry unless such an order lowers it. All this is at 0 K, for perfectly ordered crystals, without zero-point energy, spin–orbit coupling, a Hubbard U or long-range dispersion forces."}, "values": {"volume_Å3_per_atom": 17.64, "density_g_per_cm3": 5.35, "formation_energy_eV_per_atom": -0.368, "band_gap_eV": 0.0, "magnetic_order": "none"}, "structure": {"origin_choice": 2, "cell": {"a": 9.959}, "sites": [["Cu", "8a", 0.125, 0.125, 0.125], ["Rh", "16d", 0.5, 0.5, 0.5], ["S", "32e", 0.2602, 0.2602, 0.2602]], "relaxed_in": "RPBE", "starting_structure": "a measured one from the Crystallography Open Database", "before_relaxation": {"space_group": "Fd-3m", "origin_choice": 2, "cell": {"a": 9.791}, "sites": [["Cu", "8a", 0.125, 0.125, 0.125], ["Rh", "16d", 0.5, 0.5, 0.5], ["S", "32e", 0.259, 0.259, 0.259]]}}, "measured": ["Measured at an unlisted temperature: a = 9.791 Å (Riedel et al., Journal of Solid State Chemistry, 1981; COD 9012150). The relaxed volume is 5.2% larger. In the measured cell, the relaxed fractional coordinates put every atom within 0.02 Å of its measured place."], "notes_on_the_results": {"notes": ["Relaxed CuRh₂S₄: space group Fd-3m, 14 atoms in the primitive cell, 17.64 Å³ per atom, 5.35 g/cm³", "Neighbours: Cu has 4 S at 2.33 Å [CuS₄ tetrahedron]. Rh has 6 S at 2.39 Å [RhS₆ octahedron, angles 85 to 95°]. S has 1 Cu at 2.33 Å and 3 Rh at 2.39 Å. The shortest Rh–Rh distance is 3.52 Å.", "Formation energy: −0.368 eV per atom, from fcc Cu (space group Fm-3m), fcc Rh (space group Fm-3m) and orthorhombic S₈ (space group Fddd).", "Magnetism: no moments. No lower state came from starting with parallel or opposed spins.", "Band gap (RPBE): none, so it is a metal. The density of states at the Fermi level, averaged over about 0.1 eV, is 0.80 per eV per atom."]}, "run_times": {"this_calculation": ["RPBE single point, 12 runs: from 5 s (14 atoms, 128 k-points, light settings) to 54 s (28 atoms, 64 k-points, spin-polarised, light settings) on 4 vCPUs (AMD EPYC), summing to 3.4 min.", "RPBE single point (28 atoms, 64 k-points, spin-polarised, light settings): 40 s on 16 vCPUs (Intel Xeon).", "RPBE relaxation (14 atoms, 6×6×6 k-mesh, 5 steps): 9 s on 4 vCPUs (AMD EPYC).", "RPBE single point with band energies (14 atoms, 6×6×6 k-mesh, bands at 45 k-points): 10 s on 4 vCPUs (AMD EPYC).", "Together these used 25 vCPU-minutes."]}}